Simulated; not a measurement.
{"formula": "SrMgSnSe4", "space_group": "Fdd2", "property": "electric field gradients and quadrupole couplings", "method": {"name": "r²SCAN+rVV10", "program": "dft", "known_error": "In our tests on 74 crystals, 83 quadrupole couplings of various elements lay typically 10% from the measured ones, and within 25% four times in five, though small ones can be far off."}, "notes": ["The gradients are for atoms at rest. Vzz is the tensor's principal value of largest size. A coupling is the size of eQVzz/h, for the isotope's tabulated quadrupole moment Q (Stone, IAEA, INDC(NDS)-0833, 2021). A site's number counts its element's sites in the structure's order.", "Spin–orbit coupling is left out, which can move the gradients at and beside Sn. In our tests it moved some heavy elements' by next to nothing, and Bi's in Bi₂Se₃ by over half.", "The remaining notes are on the crystal's structure and ground state.", "The gap in r²SCAN+rVV10 is typically 20 to 30% too narrow, by our tests."], "structure": {"cell": {"a": 21.787, "b": 21.918, "c": 13.425}, "sites": [["Sr", "8a", 0, 0, 0], ["Sr", "8a", 0, 0, 0.496], ["Sr", "16b", 0.0018, 0.2473, 0.9976], ["Mg", "16b", 0.0732, 0.3745, 0.283], ["Mg", "16b", 0.1126, 0.3764, 0.7501], ["Sn", "16b", 0.0693, 0.1252, 0.2067], ["Sn", "16b", 0.1151, 0.1246, 0.7473], ["Se", "16b", 0.0319, 0.1232, 0.8767], ["Se", "16b", 0.0328, 0.3758, 0.6137], ["Se", "16b", 0.037, 0.3743, 0.1026], ["Se", "16b", 0.0389, 0.1268, 0.3875], ["Se", "16b", 0.1231, 0.2147, 0.6286], ["Se", "16b", 0.1236, 0.0365, 0.6249], ["Se", "16b", 0.124, 0.0348, 0.1288], ["Se", "16b", 0.1241, 0.2146, 0.1257]], "relaxed_in": "r²SCAN+rVV10", "starting_structure": "a measured one from the Crystallography Open Database"}, "values": {"sites": {"Sr1": {"Vzz_1e21_V_per_m2": 2.77, "asymmetry": 0.65, "isotope": "87Sr", "quadrupole_coupling_size_MHz": 20.4, "highest_NQR_line_MHz": 3.29}, "Sr2": {"Vzz_1e21_V_per_m2": 2.65, "asymmetry": 0.76, "isotope": "87Sr", "quadrupole_coupling_size_MHz": 19.5, "highest_NQR_line_MHz": 3.1}, "Sr3": {"Vzz_1e21_V_per_m2": 2.75, "asymmetry": 0.64, "isotope": "87Sr", "quadrupole_coupling_size_MHz": 20.3, "highest_NQR_line_MHz": 3.27}, "Mg1": {"Vzz_1e21_V_per_m2": -1.12, "asymmetry": 0.45, "Vzz_axis": "towards a neighbouring Se", "isotope": "25Mg", "quadrupole_coupling_size_MHz": 5.41, "highest_NQR_line_MHz": 1.56}, "Mg2": {"Vzz_1e21_V_per_m2": -1.14, "asymmetry": 0.32, "Vzz_axis": "at 18° to its shortest bond (to Se)", "isotope": "25Mg", "quadrupole_coupling_size_MHz": 5.48, "highest_NQR_line_MHz": 1.61}, "Sn1": {"Vzz_1e21_V_per_m2": -5.34, "asymmetry": 0.62}, "Sn2": {"Vzz_1e21_V_per_m2": -4.77, "asymmetry": 0.74}, "Se1": {"Vzz_1e21_V_per_m2": 32.1, "asymmetry": 0.12}, "Se2": {"Vzz_1e21_V_per_m2": 26.0, "asymmetry": 0.24}, "Se3": {"Vzz_1e21_V_per_m2": 27.1, "asymmetry": 0.28}, "Se4": {"Vzz_1e21_V_per_m2": 35.1, "asymmetry": 0.07}, "Se5": {"Vzz_1e21_V_per_m2": 30.8, "asymmetry": 0.16}, "Se6": {"Vzz_1e21_V_per_m2": 31.0, "asymmetry": 0.14}, "Se7": {"Vzz_1e21_V_per_m2": 29.9, "asymmetry": 0.18}, "Se8": {"Vzz_1e21_V_per_m2": 30.0, "asymmetry": 0.16}}}, "ground_state": {"method": "r²SCAN+rVV10", "program": "dft", "energy_above_hull_meV_per_atom": 4, "magnetic_order": "none"}, "run_times": {"this_property": ["r²SCAN+rVV10 single point with electric field gradients (56 atoms, 3×3×3 k-mesh): 85 s on 16 vCPUs (AMD EPYC)."]}}